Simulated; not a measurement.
{"formula": "MoTe2", "space_group": "P-6m2", "property": "electronic permittivity and Born charges", "method": {"name": "HSE06 perturbation theory, with the ions held, on the structure from r²SCAN+rVV10", "program": "dft", "known_error": "In our tests of HSE06 on 19 crystals without moments, the electronic permittivity was typically 2% from the measured one, and at worst 35% too low."}, "notes": ["Those differ slightly, which adds to the error of any difference between the runs, and can by itself fail a check.", "The indices and the reflectance, at normal incidence, hold well below the gap and above the vibrations, and the polarisability is by Clausius and Mossotti's relation. A single permittivity is a mean over directions, and the single index and the reflectance follow from the mean electronic permittivity. The principal indices are listed lowest first, and the birefringence is their spread.", "Tensors have x along a and y in the plane of a and b, and a Born tensor is that of the atom at its site's listed position, with a row for each direction of the field. An element's sites are numbered in the structure's order.", "The structure's stability wasn't tested in HSE06.", "The values leave out spin–orbit coupling.", "The remaining notes are on the crystal's structure and ground state.", "Without spin–orbit coupling, a narrow gap in r²SCAN+rVV10 of a compound of Sb, Te, Hg or Tl can be too wide as well as too narrow."], "caution": "Some of these results are doubtful; see the notes after them.", "structure": {"cell": {"a": 3.547, "c": 28.715}, "sites": [["Mo", "1a", 0, 0, 0], ["Mo", "1d", "1/3", "2/3", 0.5], ["Mo", "2g", 0, 0, 0.2523], ["Te", "2g", 0, 0, 0.4376], ["Te", "2h", "1/3", "2/3", 0.0624], ["Te", "2i", "2/3", "1/3", 0.1899], ["Te", "2i", "2/3", "1/3", 0.3147]], "relaxed_in": "r²SCAN+rVV10", "starting_structure": "a calculated one from the Open Quantum Materials Database"}, "values": {"electronic_permittivity": 14.6, "refractive_index": 3.82, "principal_refractive_indices": [2.775, 4.253, 4.253], "birefringence": 1.478, "reflectance_below_the_gap": 0.343, "electronic_polarisability_Å3_per_formula_unit": 15.3, "electronic_permittivity_tensor": [[18.1, 0, 0], [0, 18.1, 0], [0, 0, 7.7]], "born_charges_e": [{"site": "Mo1", "mean": -2.58, "tensor": [[-3.28, 0, 0], [0, -3.28, 0], [0, 0, -1.18]]}, {"site": "Mo2", "mean": -2.56, "tensor": [[-3.24, 0, 0], [0, -3.24, 0], [0, 0, -1.21]]}, {"site": "Mo3", "mean": -2.62, "tensor": [[-3.29, 0, 0], [0, -3.29, 0], [0, 0, -1.28]]}, {"site": "Te1", "mean": 1.32, "tensor": [[1.65, 0, 0], [0, 1.65, 0], [0, 0, 0.66]]}, {"site": "Te2", "mean": 1.29, "tensor": [[1.64, 0, 0], [0, 1.64, 0], [0, 0, 0.59]]}, {"site": "Te3", "mean": 1.3, "tensor": [[1.64, 0, 0], [0, 1.64, 0], [0, 0, 0.61]]}, {"site": "Te4", "mean": 1.28, "tensor": [[1.62, 0, 0], [0, 1.62, 0], [0, 0, 0.61]]}]}, "measured": ["Measured on MoTe2 (2H, P63/mmc): electronic permittivity 20.3 (in the basal plane, infrared reflectivity).", "Measured on MoTe2 (2H, P63/mmc): electronic permittivity 8.4 (along c, 77 K, derived from reflectance at 1.6 um, liquid-nitrogen temperature).", "Measured on MoTe2 (2H, P63/mmc): refractive index 4.84 (at 1550 nm, in the basal plane, spectroscopic ellipsometry).", "Measured on MoTe2 (2H, P63/mmc): refractive index 3.3 (at 1550 nm, along c, spectroscopic ellipsometry).", "Measured on MoTe2 (P63/mmc): size of the birefringence 1.54 (roughly, negative, for light of 1,550 nm, by spectroscopic ellipsometry, on exfoliated multilayer flakes)."], "ground_state": {"method": "r²SCAN+rVV10", "program": "dft", "energy_above_hull_meV_per_atom": 8, "magnetic_order": "none"}, "notes_on_the_results": {"notes": ["The field's k-mesh was a little too coarse. So HSE06's response is corrected by two thirds of the change that r²SCAN shows from that mesh to a converged one, since HSE06's electronic permittivity changed by about that share in our tests. Uncorrected, the mean electronic permittivity is 14.29.", "Where the gap without exact exchange is narrow or closed, as it is here, HSE06's electronic permittivity can be far off.", "The remaining notes are on the crystal's structure and ground state.", "The crystal lies 8 meV per atom above another structure of this formula, a measured one (COD 9009147) in space group P6_3/mmc."]}, "run_times": {"this_property": ["HSE06 single point (12 atoms, 36 k-points): 30 s on 16 vCPUs (AMD EPYC).", "HSE06 DFPT permittivity and Born charges with their ground state (12 atoms, 36 k-points): 14 min on 32 vCPUs (Intel Xeon).", "r²SCAN DFPT permittivity and Born charges with their ground state (12 atoms, 36 k-points): 63 s on 16 vCPUs (AMD EPYC).", "r²SCAN DFPT permittivity and Born charges with their ground state (12 atoms, 162 k-points, further k-points of its own for the field's response): 43 s on 16 vCPUs (AMD EPYC).", "Together these used 8.0 vCPU-hours."]}}